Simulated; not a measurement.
{"material": "amorphous SiO₂/largely crystalline HfO₂ with an oxide layer of 50% Pr and 50% Zr", "family": "dipole layers between amorphous silica and largely crystalline hafnia", "design": {"dopant": "Zr", "codopant": "Pr", "share": 50}, "added_cations_1e14_per_cm2": {"Pr": 3.63, "Zr": 3.63}, "method": "Learned potentials made this structure. NEP89 quenched the two films, and PET-MAD relaxed them, and then, with every mass set to 25 u, melted the middle of the stack at 5000 K, held it at 3200 K for 4.5 ps, cooled it to 1400 K in 9 ps and then to 100 K, and relaxed it. r²SCAN in our DFT code at 500 eV (PAW, Γ point, dipole correction) then relaxed it for up to 12 steps, towards 0.12 eV/Å. Atoms tagged 0 stayed where the potentials put them, and those tagged 2 moved as one body. The undoped stacks' and crystalline oxides' values were calculated beforehand in our DFT code, with the same PAW files. A threshold shift is the vacuum step of a blank, which is the same stack with a layer of HfO₂, less this stack's. The learned potential is poor for open 4f shells, so it melted La in place of Pr, and only the DFT relaxation tells the two apart. There Pr is trivalent, with its 4f electrons held in the core, so their levels are left out of the gap.", "check_against_measurements": "This method missed its check: for six elements, differences between mean shifts were 0.32 V off, where 0.25 was allowed and predicting no change gives 0.44. That supports a large change's direction, and not its size. The other quantities are unchecked. No measured shift was compared for Pr. No measured shift was compared for Zr.", "limits": "There is no silicon channel, gate metal or fixed charge, and the layer was put at the interface by hand. The potentials have no explicit long-range electrostatics. PET-MAD's energies favour large dipoles more than r²SCAN's do, so it probably exaggerates differences between layers. The slab's free faces can set its gap. The melt's height is fixed by an assumed volume for each oxide, which the added thickness mostly repeats.", "note": "This is one small glass. Its step scatters from glass to glass by 0.6 to 1.2 V, depending on the layer, so only the mean of many is a prediction. A state's shares are as our DFT code divides it among the atoms, and another division would give other shares.", "caution": "Some of these results are doubtful; see the notes after them.", "zero_of_the_shifts": "The blank only adds HfO₂ to HfO₂, which should shift nothing, yet its vacuum step lies 0.26 ± 0.05 V from that of the stack with no layer, for an unknown cause. So the zero of these shifts is unsure by about that much, and those from the blank were mostly more negative than the measured ones.", "threshold_shift_of_all_cells_V": {"mean": -0.477, "standard_error": 0.066, "cells": 127, "mean_from_the_stack_with_no_layer": -0.214}, "r2SCAN": {"vacuum_step_hafnia_less_silica_eV": -3.211, "slab_gap_eV": 2.981, "highest_filled_state_shares": {"Si": 0.04, "O": 0.95, "Hf": 0.0, "Zr": 0.0, "Pr": 0.01}, "lowest_empty_state_shares": {"Si": 0.0, "O": 0.39, "Hf": 0.61, "Zr": 0.0, "Pr": 0.0}, "threshold_shift_V": 1.279, "largest_force_left_eV_per_angstrom": 0.239, "dopants": {"Pr": {"effective_coordination_number": 6.1, "oxygen_bond_angstrom": 2.457, "share_of_its_oxygens_on_Si": 0.52, "share_of_its_oxygens_on_Hf": 0.24}, "Zr": {"effective_coordination_number": 5.1, "oxygen_bond_angstrom": 2.07, "share_of_its_oxygens_on_Si": 0.47, "share_of_its_oxygens_on_Hf": 0.26}}, "Si_O_Si_bridges": 41, "oxygens_on_one_Si": 14, "O_O_bonds": 0}, "structure_from_the_learned_potentials": {"cell_angstrom": [10.5, 10.5, 30.0], "elements": "Si O O O O Si Si O O O Si O Si O O Si Si O Si Si O O O O O O O Si O O Si O O O O O O O Si O Si Si O O Si O Si O O O O Si O O O O Si O O O Si O O Si O O Si O O Si Si Si O Hf Hf O O O O O O O O Hf O Hf O O O O O Hf O Hf O Hf O O O O O Hf Hf O O Hf Hf O O O O O Hf Hf O O O O Hf Hf O O O O Hf Hf O O O O Hf Hf O O Hf Hf O Hf Hf O O O Hf O O O O Zr O Zr O O O O Pr O Pr O Zr Pr O O O Pr O Zr", "tags": "0000010110110111001010101011001011000011011001010110110111100001101001002212221211111122212121211221211122121112221111221221121112222221122122111111111111111111111111", "positions_angstrom": [[2.89, 8.423, 6.067], [7.888, 6.806, 6.415], [8.286, 2.009, 7.393], [9.665, 8.575, 5.919], [4.387, 8.602, 5.491], [7.454, 0.982, 11.021], [6.776, 9.222, 8.948], [4.337, 3.54, 10.351], [10.355, 4.635, 13.132], [8.072, 8.752, 8.084], [9.426, 2.023, 15.271], [1.134, 2.103, 10.924], [1.938, 3.24, 7.134], [7.32, 10.456, 9.791], [9.448, 6.056, 15.241], [9.193, 5.161, 10.112], [1.843, 8.073, 8.608], [3.144, 2.26, 6.654], [8.805, 7.571, 15.467], [1.388, 6.0, 6.608], [6.399, 2.125, 10.7], [4.971, 0.527, 5.902], [7.263, 8.027, 15.144], [1.742, 9.541, 5.709], [7.841, 4.813, 10.917], [8.966, 5.626, 8.603], [10.138, 6.161, 11.022], [9.127, 4.9, 14.151], [0.643, 9.047, 8.067], [0.4, 2.81, 6.83], [10.454, 1.061, 10.485], [2.182, 4.626, 6.371], [3.189, 0.1, 11.268], [7.008, 0.475, 12.455], [7.006, 9.18, 5.656], [5.868, 2.868, 6.346], [1.496, 6.551, 8.14], [10.315, 5.756, 6.311], [1.981, 9.531, 11.241], [6.195, 8.104, 9.98], [8.16, 8.385, 6.49], [6.9, 5.053, 12.218], [7.512, 8.252, 12.249], [10.125, 0.452, 6.439], [8.85, 5.644, 6.98], [0.485, 10.114, 10.915], [0.329, 9.528, 6.529], [2.128, 8.286, 10.168], [4.987, 1.571, 8.405], [9.027, 1.388, 11.155], [1.83, 6.319, 12.916], [9.874, 1.693, 7.411], [3.243, 9.642, 15.018], [10.076, 3.825, 9.885], [2.157, 7.042, 5.631], [7.877, 5.555, 13.392], [6.095, 7.839, 11.587], [1.71, 4.58, 11.147], [9.184, 2.063, 16.871], [5.635, 9.435, 7.821], [4.702, 1.822, 6.813], [6.578, 3.609, 8.707], [3.113, 8.473, 7.684], [0.724, 5.554, 12.089], [0.463, 1.979, 14.801], [1.97, 3.516, 8.719], [1.139, 3.48, 10.083], [10.328, 1.296, 8.896], [8.047, 4.34, 6.516], [5.463, 2.725, 9.536], [7.188, 3.207, 7.238], [5.518, 9.542, 6.208], [3.629, 2.014, 22.681], [0.128, 0.544, 24.074], [1.877, 7.183, 18.926], [7.124, 2.014, 22.686], [5.373, 4.501, 24.451], [5.379, 6.943, 24.502], [5.37, 8.571, 20.882], [5.38, 9.751, 24.447], [5.685, 0.976, 16.859], [9.039, 7.797, 17.027], [8.907, 8.924, 20.672], [3.698, 9.747, 20.356], [3.674, 8.422, 18.819], [0.289, 4.69, 20.407], [0.125, 4.542, 22.494], [0.123, 7.265, 22.689], [0.134, 9.793, 22.49], [2.18, 0.528, 20.14], [1.881, 9.748, 24.445], [5.458, 7.132, 19.141], [3.626, 4.543, 22.495], [3.662, 4.548, 20.362], [0.126, 2.017, 22.688], [6.97, 4.535, 20.401], [1.911, 8.574, 20.86], [3.626, 7.263, 22.691], [8.874, 4.502, 24.449], [10.292, 6.297, 19.364], [7.131, 7.261, 22.682], [1.746, 2.118, 18.962], [8.875, 7.674, 18.925], [1.99, 5.821, 20.486], [1.88, 1.69, 24.497], [3.629, 0.544, 24.072], [5.375, 2.354, 18.184], [8.872, 6.946, 24.509], [0.372, 8.698, 18.784], [5.066, 3.63, 16.655], [8.897, 3.658, 20.709], [3.632, 9.788, 22.49], [7.127, 5.795, 24.078], [8.875, 3.132, 22.976], [5.39, 3.297, 20.845], [10.416, 1.1, 19.387], [5.323, 5.781, 20.642], [0.275, 3.558, 18.737], [7.125, 0.546, 24.076], [8.876, 8.381, 22.974], [5.148, 0.501, 19.738], [1.874, 4.498, 24.45], [8.88, 9.754, 24.442], [7.485, 6.252, 19.438], [8.954, 2.41, 18.773], [1.876, 8.379, 22.973], [1.984, 6.618, 17.047], [7.839, 1.011, 19.584], [2.287, 1.595, 17.145], [5.374, 1.695, 24.504], [5.376, 3.134, 22.976], [5.379, 8.38, 22.975], [1.87, 6.94, 24.503], [7.127, 9.791, 22.493], [0.122, 5.794, 24.079], [6.904, 10.008, 20.293], [1.85, 3.304, 20.842], [1.877, 3.132, 22.974], [3.624, 5.793, 24.081], [3.726, 5.788, 18.721], [8.874, 1.694, 24.503], [7.128, 4.539, 22.494], [0.348, 9.894, 20.341], [7.083, 3.409, 18.684], [4.892, 8.592, 12.323], [5.505, 6.717, 17.22], [8.442, 0.884, 14.683], [2.389, 2.225, 15.285], [8.704, 3.452, 14.765], [3.85, 5.503, 16.558], [3.899, 6.849, 15.154], [2.761, 4.122, 15.228], [9.617, 8.591, 14.489], [3.584, 3.058, 18.944], [6.173, 2.041, 14.777], [5.796, 6.205, 11.831], [5.17, 8.887, 16.202], [3.835, 1.795, 13.838], [3.944, 10.144, 13.162], [3.806, 4.258, 12.424], [6.921, 8.709, 18.771], [6.03, 3.855, 12.879], [2.062, 9.076, 12.796], [1.743, 7.783, 14.749], [5.84, 10.168, 14.42], [7.765, 9.551, 13.752]]}, "structure_after_r2SCAN": {"cell_angstrom": [10.5, 10.5, 30.0], "elements": "Si O O O O Si Si O O O Si O Si O O Si Si O Si Si O O O O O O O Si O O Si O O O O O O O Si O Si Si O O Si O Si O O O O Si O O O O Si O O O Si O O Si O O Si O O Si Si Si O Hf Hf O O O O O O O O Hf O Hf O O O O O Hf O Hf O Hf O O O O O Hf Hf O O Hf Hf O O O O O Hf Hf O O O O Hf Hf O O O O Hf Hf O O O O Hf Hf O O Hf Hf O Hf Hf O O O Hf O O O O Zr O Zr O O O O Pr O Pr O Zr Pr O O O Pr O Zr", "tags": "0000010110110111001010101011001011000011011001010110110111100001101001002212221211111122212121211221211122121112221111221221121112222221122122111111111111111111111111", "positions_angstrom": [[2.89, 8.423, 6.067], [7.888, 6.806, 6.415], [8.286, 2.009, 7.393], [9.665, 8.575, 5.919], [4.387, 8.602, 5.491], [7.494, 0.99, 10.995], [6.776, 9.222, 8.948], [4.386, 3.622, 10.371], [10.427, 4.548, 13.154], [8.072, 8.752, 8.084], [9.613, 1.8, 15.12], [1.194, 2.037, 10.913], [1.938, 3.24, 7.134], [7.339, 10.401, 9.839], [9.45, 5.79, 15.326], [9.256, 5.093, 10.077], [1.843, 8.073, 8.608], [3.144, 2.26, 6.654], [9.092, 7.411, 15.389], [1.388, 6.0, 6.608], [6.403, 2.092, 10.688], [4.971, 0.527, 5.902], [7.59, 8.007, 15.231], [1.742, 9.541, 5.709], [7.961, 4.614, 10.918], [8.966, 5.626, 8.603], [10.155, 6.104, 11.031], [9.168, 4.71, 14.15], [0.643, 9.047, 8.067], [0.4, 2.81, 6.83], [10.483, 1.04, 10.471], [2.182, 4.626, 6.371], [3.247, -0.071, 11.314], [7.132, 0.449, 12.451], [7.006, 9.18, 5.656], [5.868, 2.868, 6.346], [1.496, 6.551, 8.14], [10.315, 5.756, 6.311], [1.961, 9.456, 11.282], [6.234, 8.014, 9.892], [8.16, 8.385, 6.49], [7.003, 4.859, 12.185], [7.557, 8.118, 12.152], [10.125, 0.452, 6.439], [8.85, 5.644, 6.98], [0.485, 10.093, 10.96], [0.329, 9.528, 6.529], [2.089, 8.23, 10.187], [4.987, 1.571, 8.405], [9.06, 1.416, 11.13], [1.834, 6.291, 12.871], [9.874, 1.693, 7.411], [3.508, 9.16, 15.028], [10.176, 3.796, 9.867], [2.157, 7.042, 5.631], [7.937, 5.392, 13.39], [6.168, 7.677, 11.464], [1.77, 4.514, 11.206], [9.567, 1.753, 16.734], [5.635, 9.435, 7.821], [4.702, 1.822, 6.813], [6.578, 3.609, 8.707], [3.113, 8.473, 7.684], [0.733, 5.475, 12.076], [0.622, 1.811, 14.568], [1.97, 3.516, 8.719], [1.228, 3.43, 10.111], [10.328, 1.296, 8.896], [8.047, 4.34, 6.516], [5.447, 2.755, 9.549], [7.188, 3.207, 7.238], [5.518, 9.542, 6.208], [4.244, 1.663, 22.477], [0.743, 0.193, 23.87], [2.512, 6.844, 18.761], [7.739, 1.662, 22.482], [5.988, 4.15, 24.247], [5.994, 6.591, 24.298], [5.97, 8.186, 20.678], [5.995, 9.4, 24.243], [6.082, 0.689, 16.637], [9.728, 7.766, 16.828], [9.54, 8.497, 20.471], [4.327, 9.425, 20.164], [4.276, 8.141, 18.602], [0.886, 4.351, 20.2], [0.74, 4.19, 22.29], [0.738, 6.914, 22.485], [0.748, 9.442, 22.286], [2.794, 0.172, 19.902], [2.496, 9.397, 24.241], [6.059, 6.792, 18.857], [4.241, 4.191, 22.291], [4.257, 4.215, 20.146], [0.741, 1.665, 22.484], [7.561, 4.194, 20.184], [2.535, 8.221, 20.662], [4.242, 6.912, 22.487], [9.489, 4.15, 24.246], [10.904, 5.945, 19.123], [7.746, 6.91, 22.479], [2.321, 1.776, 18.754], [9.485, 7.329, 18.698], [2.582, 5.48, 20.321], [2.496, 1.338, 24.293], [4.244, 0.192, 23.868], [5.903, 2.162, 17.838], [9.487, 6.594, 24.305], [1.018, 8.353, 18.594], [5.557, 3.417, 16.374], [9.496, 3.34, 20.518], [4.248, 9.436, 22.286], [7.742, 5.444, 23.874], [9.49, 2.78, 22.772], [5.986, 2.978, 20.672], [11.039, 0.715, 19.107], [5.931, 5.438, 20.373], [0.846, 3.206, 18.55], [7.74, 0.195, 23.873], [9.491, 8.03, 22.77], [5.799, 0.124, 19.557], [2.489, 4.146, 24.246], [9.495, 9.403, 24.238], [8.069, 5.878, 19.107], [9.54, 2.045, 18.641], [2.491, 8.028, 22.77], [2.57, 6.39, 16.823], [8.562, 0.663, 19.648], [2.679, 1.418, 16.867], [5.989, 1.343, 24.3], [5.99, 2.782, 22.772], [5.994, 8.028, 22.771], [2.485, 6.589, 24.299], [7.742, 9.44, 22.289], [0.737, 5.442, 23.875], [7.515, 9.642, 20.101], [2.443, 2.962, 20.639], [2.492, 2.78, 22.77], [4.238, 5.442, 23.877], [4.272, 5.467, 18.522], [9.489, 1.343, 24.299], [7.743, 4.188, 22.291], [0.962, 9.543, 20.12], [7.65, 3.025, 18.51], [4.867, 8.26, 12.174], [5.873, 6.548, 16.909], [8.643, 0.64, 14.574], [2.567, 2.047, 15.012], [8.799, 3.21, 14.691], [4.312, 5.264, 16.173], [4.232, 6.286, 14.569], [3.125, 3.886, 14.911], [9.866, 8.23, 14.218], [4.167, 2.706, 18.746], [6.336, 1.814, 14.372], [5.959, 6.038, 11.706], [5.514, 8.859, 16.192], [4.036, 1.304, 13.881], [4.042, 9.809, 13.118], [3.91, 4.836, 12.418], [7.532, 8.365, 18.559], [6.05, 3.754, 12.874], [2.047, 8.987, 12.844], [1.861, 7.595, 14.753], [6.02, 9.823, 14.203], [7.966, 9.363, 13.626]]}, "notes_on_the_results": {"known_limit": "Where our DFT code holds a lanthanide's 4f shell in the core, it uses pslibrary's PAW files with an added f projector. That projector was set by agreement with VASP, so a repeat in VASP isn't wholly independent. "}, "run_times": ["melt and quench of 2 cells with the learned potential PET-MAD, 64 runs (166 atoms): 2,256 to 5,454 s each on 4 vCPUs (AMD EPYC, Intel Xeon).", "r²SCAN relaxation in our DFT code, 128 runs (166 atoms): 138 to 1,035 s each on 16 vCPUs (AMD EPYC, Intel Xeon).", "HSE06 single point in our DFT code, 4 runs (166 atoms): 427 to 1,024 s each on 16 vCPUs (AMD EPYC, Intel Xeon)."]}